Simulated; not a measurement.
{"formula": "MgCr2O7", "space_group": "P2_1", "property": "effective masses", "method": {"name": "r²SCAN without spin–orbit coupling or phonons, as the bare bands' conductivity masses, averaged over each edge's carriers at 300 K", "program": "The DFT code and BoltzTraP2 26.3.1"}, "notes": ["A carrier's mass is the harmonic mean over directions.", "The distance to the next band is the least at one k-point, among the states within 0.1 eV of the edge.", "A density-of-states mass gives the effective density of states at 300 K, and can lie under the conductivity mass where a band isn't parabolic.", "Coordinates of k are in the reciprocal axes of the conventional cell.", "The remaining notes are on the crystal's structure and ground state.", "In a chromate or an alkali metal's vanadate, the gap in r²SCAN can be too wide, as four were by 15 to 23% in our tests."], "caution": "Some of these results are doubtful; see the notes after them.", "values": {"electron_mass_mₑ": 11, "electron_masses_by_direction_mₑ": {"at 6° from [101]": 7.4, "along b": 8.7, "at 7° from [10−1]": 46}, "electron_density_of_states_mass_mₑ": 10, "effective_density_of_conduction_states_at_300_K_per_cm3": 8.3e+20, "conduction_bottom_at": "zone-boundary point k = (0, 0, 0.5)", "distance_to_the_next_conduction_band_eV": 0.0, "hole_mass_mₑ": 9.6, "hole_masses_by_direction_mₑ": {"at 7° from the normal to the bc plane": 7.2, "along b": 7.3, "at 7° from c": 26}, "hole_density_of_states_mass_mₑ": 8.1, "effective_density_of_valence_states_at_300_K_per_cm3": 5.8e+20, "valence_top_at": "Γ", "distance_to_the_next_valence_band_eV": 0.02}, "structure": {"cell": {"a": 6.669, "b": 6.744, "c": 6.56, "beta": 103.74}, "sites": [["Mg", "2a", 0.03, 0, 0.1471], ["Cr", "2a", 0.0828, 0.5017, 0.348], ["Cr", "2a", 0.4384, 0.5817, 0.7591], ["O", "2a", 0.0316, 0.6904, 0.1894], ["O", "2a", 0.0477, 0.3064, 0.1996], ["O", "2a", 0.0592, -0.0009, 0.4865], ["O", "2a", 0.2784, 0.498, 0.8899], ["O", "2a", 0.3334, 0.5097, 0.4933], ["O", "2a", 0.3317, 0.9881, 0.1596], ["O", "2a", 0.4433, 0.8135, 0.7668]], "relaxed_in": "r²SCAN", "starting_structure": "a calculated one from the Alexandria database"}, "ground_state": {"method": "r²SCAN", "program": "dft", "energy_above_hull_meV_per_atom": 54, "magnetic_order": "none"}, "notes_on_the_results": {"notes": ["The remaining notes are on the crystal's structure and ground state.", "The crystal's relaxation moved far from the starting structure.", "The crystal lies 54 meV per atom above another structure of this formula, one from our own calculations in space group R-3."], "on_the_method": {"known_error": "We have no test on bands as narrow as its electrons' and holes', whose masses depend strongly on the functional, and whose real carriers often hop as small polarons."}}, "run_times": {"this_property": ["r²SCAN single point with band energies, 4 runs (20 atoms, 36 k-points): from 13 s (bands at 62 k-points) to 40 s (bands at 320 k-points) on 16 vCPUs (AMD EPYC), summing to 2.1 min.", "BoltzTraP2, band interpolation and Boltzmann transport (20 atoms, 9 bands, 322 irreducible k-points): 4 s on 4 vCPUs (AMD EPYC).", "Together these used 34 vCPU-minutes."]}}